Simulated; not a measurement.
{"formula": "Ba2Au3Al4Ge", "space_group": "P-4m2", "property": "relaxed structure and formation energy", "method": {"name": "r²SCAN", "program": "our DFT code", "known_error": "On alloys and other crystals with few anions or none in our tests, it missed measured formation enthalpies by 0.05 eV per atom and volumes by 1.5% on average. Its competing phases and elements may have used any of our builds. Put on one zero, their energies agreed within 0.13 meV per atom in nine of ten, but about one magnetic run in fifty ended in another state."}, "notes": ["A learned potential took the relaxation's first steps, and DFT finished it. No distortion of lower symmetry was looked for, except any that an order of spins or orbitals brings, so the crystal may be unstable against one.", "The values with spin–orbit coupling rest on a further run, with no atom moved. All the others leave it out. In our tests on six compounds, our DFT code and VASP differed by 0.01 eV per atom on average in the coupling's effect on the formation energy.", "The hull is built from a list of measured and predicted phases of these elements, in the same method. Most of those were relaxed by a learned potential and then loosely by DFT, which in a few left the potential's cell as it was.", "In our tests the cohesive energies of 22 transition metals missed by 0.4 eV per atom on average, and a compound carries its elements' errors in proportion.", "The states at the Fermi level are averaged over about 0.1 eV.", "A label such as Au1 counts that element's sites, in the structure's order.", "The formation energy is relative to bcc Ba, fcc Au, fcc Al and diamond Ge.", "Our list of phases has no other structure of this formula, so none was compared."], "structure": {"cell": {"a": 4.606, "c": 10.66}, "sites": [["Ba", "2g", 0, 0.5, 0.2469], ["Au", "1a", 0, 0, 0], ["Au", "2g", 0, 0.5, 0.6233], ["Al", "1c", 0.5, 0.5, 0.5], ["Al", "1d", 0, 0, 0.5], ["Al", "2g", 0, 0.5, 0.8717], ["Ge", "1b", 0.5, 0.5, 0]], "relaxed_in": "r²SCAN", "before_relaxation": {"source": "a calculated one from the Alexandria database", "space_group": "P-4m2", "cell": {"a": 4.705, "c": 10.464}, "sites": [["Ba", "2g", 0, 0.5, 0.2451], ["Au", "1a", 0, 0, 0], ["Au", "2g", 0, 0.5, 0.622], ["Al", "1c", 0.5, 0.5, 0.5], ["Al", "1d", 0, 0, 0.5], ["Al", "2g", 0, 0.5, 0.8756], ["Ge", "1b", 0.5, 0.5, 0]]}}, "values": {"formation_energy_eV_per_atom": -0.595, "energy_above_hull_meV_per_atom": 54, "cohesive_energy_eV_per_atom": 3.85, "band_gap_eV": 0.0, "states_at_fermi_level_per_eV_per_atom": 0.52, "unenhanced_sommerfeld_coefficient_mJ_per_K2_per_mol_of_atoms": 1.22, "density_g_per_cm3": 7.68, "volume_Å3_per_atom": 22.61, "magnetic_order": "none", "formation_energy_with_spin_orbit_eV_per_atom": -0.616, "band_gap_with_spin_orbit_eV": 0.0, "states_at_fermi_level_with_spin_orbit_per_eV_per_atom": 0.52, "dimensions_of_bonding": 3, "is_polar": false, "nearest_neighbours_Å": {"Au–Al": 2.65, "Al–Ge": 2.68, "Ba–Al": 3.49}, "neighbours": {"Ba": "8 Al (4 at 3.49 and 4 at 3.55 Å), 6 Au (2 at 3.50 and 4 at 3.54 Å) and 2 Ge at 3.50 Å", "Au1": "4 Al at 2.68 Å, 4 Ge at 3.26 Å and 4 Ba at 3.50 Å", "Au2": "5 Al at 2.65 Å and 4 Ba at 3.54 Å", "Al1 and Al2": "4 Au at 2.65 Å, 4 Al at 3.26 Å and 4 Ba at 3.55 Å", "Al3": "3 Au (1 at 2.65 and 2 at 2.68 Å), 2 Ge at 2.68 Å and 4 Ba at 3.49 Å", "Ge": "4 Al at 2.68 Å, 4 Au at 3.26 Å and 4 Ba at 3.50 Å [distorted cuboctahedron]"}, "lowest_mixture_of_other_formulas": [{"formula": "BaAu2Al2", "space_group": "C2/c", "share_of_atoms": 0.5, "formation_energy_eV_per_atom": -0.689, "structure_is_by_analogy": true}, {"formula": "BaAuAl2Ge", "space_group": "I4mm", "share_of_atoms": 0.5, "formation_energy_eV_per_atom": -0.609, "structure_is_from": "OQMD"}], "energy_above_that_mixture_meV_per_atom": 54}, "notes_on_the_results": {"notes": ["No lower state came from starting with parallel spins."]}, "run_times": {"relaxation_and_ground_state": ["The learned potential PET-MAD, first guess at the structure, which DFT may not use (10 atoms): 10 s on 4 vCPUs (Intel Xeon).", "Our DFT code, r²SCAN single point, 5 runs (10 atoms): from 12 s (144 k-points, light settings) to 25 s (384 k-points) on 4 vCPUs (AMD EPYC), summing to 95 s.", "Our DFT code, r²SCAN relaxation (10 atoms, 192 k-points, 4 steps): 7 s on 16 vCPUs (AMD EPYC).", "Our DFT code, r²SCAN single point with band energies (10 atoms, 196 k-points, bands at 121 k-points): 14 s on 16 vCPUs (AMD EPYC).", "Our DFT code, r²SCAN single point with density of states (10 atoms, 147 k-points, 1,176-point k-mesh for the density of states): 9 s on 16 vCPUs (AMD EPYC).", "Our DFT code, r²SCAN+SOC single point with density of states (10 atoms, 147 k-points, 1,176-point k-mesh for the density of states): 42 s on 16 vCPUs (AMD EPYC).", "Together these used 26 vCPU-minutes."]}}